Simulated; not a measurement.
{"film": "amorphous Ga–Zn oxide (Ga:Zn = 2:1)", "defect": "a doubly ionised oxygen vacancy", "series": "Oxygen vacancies in whole cells of amorphous In–Ga–Zn oxides, from film to film", "method": "Plane-wave PAW DFT in our DFT code, at the one k-point (¼, ¼, ¼) and at the film's own fixed lattice. r²SCAN found the structures, with the middle of a smooth cutoff at 330 eV in the searches and then at 540 eV. HSE06, DD-PBE0 and HISS are single points at those structures, at 510 eV. DD-PBE0 has 1/ε∞ = 0.313 of exact exchange, by the film's calculated ε∞, and HISS is a double range-separated hybrid. An even number of electrons was relaxed without spin, and then tested for a lower magnetic state in r²SCAN, but not in the hybrids. \"HSE06, relaxed\" has each structure converged again in HSE06. The search alone was at the k-point (½, ½, ½). A site is named by the metals about its O in the perfect film. A vacancy's site is the O's place that is left over when all O are matched to those by the least movement. The vacancy was relaxed at every O, and again with each near O halfway into it. Further starts came from a learned potential, which relaxed nine hard shakes at every O, and annealed the 16 lowest sites for 16 ps at up to 900 K. The neutral vacancy was relaxed at every O and about the lowest ionised forms, with metals drawn together, but had no anneal of its own, which may raise the level. A neutral form counts only if it keeps its electrons, though one that gives them to the conduction band may lie lower. A minimum or a hop wasn't kept if its atoms that move over 0.5 Å (16 or more, for a neutral form) form a chain across the cell, and so join their own images. A glass can relax for good when it's disturbed. So at low or limiting minima the defect was undone and the film relaxed, and any gain of over 0.05 eV was added back there, and at each minimum that is nearer to that film than to the first. That test can miss a gain, so a low site may still owe some of its depth to one. It can also find a gain that a form hadn't taken, which puts that form too high. A vacancy's O was put back in its own place and in other holes, 24 of them for the lowest sites. A minimum's chain across the cell was counted from the first film. But once the search had ended, up to two refused minima of charge +2 were tested further, if they lay over 0.05 eV under the lowest and had no chain as counted from a film that had relaxed for good. Each was kept if it stayed that low after more tests for a gain, and also after allowing for its change against plain vacancies in a cell four times as large. A gain that those tests found was also added back at any kept minimum that is nearer to its film than to every earlier one. The table's energies are r²SCAN single points at 540 eV on the search's structures. An O's lowest minimum may also be one that the search for hops came upon, and the low sites were searched hardest. The cell's lowest were relaxed again at 540 eV. A linear fit of ours, of the hybrids' energies to interatomic distances, then picked any further minima of charge +2 that a hybrid might put under the lowest, and up to three of those were converged too. One was passed over if it lay in another relaxed film, or if its own or a neighbour's undoing showed a gain in r²SCAN, or by that fit one of over half its depth in a hybrid. No value is the fit's. A formation energy has the Fermi level at the same method's conduction edge, with the atoms at rest, counts O from ½O₂ and H from ½H₂, and has Kumagai and Oba's correction for a charge's images, as the mean over the cell's converged structures at that charge. The level is the Fermi level at which the lowest forms that were found at the two charges tie, wherever they lie in the cell. It's counted from that edge, so one in the gap is negative. Lengths, charges and harmonic wavenumbers are r²SCAN's. In, Ga and Zn count as bonded to O within 2.65, 2.35 and 2.5 Å, and to H within 2.45, 2.2 and 2.25. A bond to O is broken or made if it passes that by 0.15 Å on both sides.", "film's_making": "The film is modelled by 8 cubic, periodic and stoichiometric cells of 168 atoms, with no surface and no hydrogen of their own. A learned potential cooled each from a melt, at 10 K/ps from 1,900 to 700 K, at no pressure. r²SCAN relaxed the cells to zero pressure, though a cube keeps a shear stress of about 1 GPa, and aged them: it put a vacancy (neutral, and +2) or a proton at each O, or a hydride beside each metal atom, relaxed, undid that and relaxed again, and kept any form that was over 0.04 eV lower with no O–O or metal–metal bond. A wider search can still find lower ones. A sputtered or ALD film isn't made so, and its structure may differ.", "known_errors": "In six cells of different compositions, r²SCAN's search for the ionised vacancy went on with more starts at every O, about 65% more hops and a longer anneal at 1,000 K, which lowered the lowest site in two, by 0.05 and 0.15 eV (2 and 10% of the long-range barrier). None of those cells was of lowered density. A minimum that is nearer to several relaxed films than to the first takes the greatest of their gains, which may be too much. At the search's own sites every method takes r²SCAN's gain, which the lowest has in about a third of the cells. Some of a site's depth in a hybrid may be a gain of the film's that r²SCAN lacks. The remaining tests were of defects at single sites in such films. Forms in five compositions were relaxed again in cells eight times as large, in r²SCAN at the lower cutoff and with no new search. Some bare vacancies then gave their electrons to the band, and fell by 0.4 to 1.5 eV (30% of r²SCAN's gap or more), so the small cell can hold forms that a film wouldn't. They were all three neutral ones whose filled level lay within 0.3 eV of the conduction edge, three of 13 from there to 0.7, and seven of nine at +1 within 0.6, but none of 13 deeper forms. With electrons kept at the defect, 39 levels moved by 0.05 eV (root mean square; 4% of that gap), and 81 formation energies by 0.06, but 20 others, in which more than five atoms move over 0.5 Å, by 0.18 (15%). At the same structures, 16 r²SCAN levels differed in VASP by 0.04 eV, and 40 formation energies by 0.07 (root mean squares; 3 and 5% of the gap). From each method's conduction edge, 29 levels lay on average 0.57 eV higher in r²SCAN than in the RPA with G₀W₀'s edge, and 0.40 higher in HSE06 (19 and 14% of G₀W₀'s gap). DD-PBE0's and HISS's differed from the RPA's by 2 and 5% of it (root mean squares), though their gaps are 17% wider.", "lab_check": "We found no measured thermodynamic level or formation energy of this defect in an amorphous film, so those and their trends with composition are unchecked. In crystalline ZnO, each method makes the vacancy deep, with no stable +1 charge, as is observed. Its filled level's depth there was 32% (1.0 eV) less than its absorption peak's energy in HSE06, which misses our bar of 0.8 eV, and 9 to 11% less in DD-PBE0 and HISS. With no bar set, 53 neutral vacancies' filled levels in amorphous InGaZnO₄ were compared with the mean optical depths of states in two sorts of transistor, which were put down to vacancies only by comparison with DFT. On average HSE06's were 17 and 31% too shallow, DD-PBE0's 36 and 13% too deep, and HISS's within 15%. HSE06's gap of amorphous InGaZnO₄ is 21% under measured ones, and DD-PBE0's and HISS's are 8 to 9% over.", "cell": {"name": "cell 7", "atoms": "Ga48 Zn24 O96", "side_Å": 12.9, "film's_density_g/cm³": 5.08, "defects_per_cm³": "5e+20"}, "table_in_r²SCAN": {"columns": "the O that was taken out and its metals; after a plain relaxation, the O whose place is vacant, the furthest move of an atom in Å and the energy; and the energy of the lowest minimum that was found with the first O's place vacant. Energies are in eV, over the table's lowest.", "rows": ["72 Ga2Zn 72 1.3 3.28 3.19", "73 Ga2Zn 73 1.5 2.60 1.38", "74 Ga2Zn 74 1.1 3.29 3.29", "75 GaZn3 75 0.9 2.84 2.09", "76 Ga3 136 2.0 1.73 1.83", "77 GaZn2 77 0.7 2.68 2.16", "78 Ga3 78 1.2 2.66 2.66", "79 Ga2Zn 79 1.2 2.71 2.71", "80 Ga2Zn 80 1.4 2.12 1.30", "81 GaZn2 81 1.5 2.94 2.94", "82 Ga3Zn 87 3.0 1.28 none", "83 Ga2Zn 83 1.0 1.74 1.74", "84 GaZn2 84 1.2 0.99 0.49", "85 Ga3 85 1.5 2.63 2.61", "86 Ga2Zn 86 0.8 2.58 2.44", "87 Ga3 87 1.5 1.24 1.07", "88 Ga2Zn 88 1.1 3.32 3.12", "89 Ga3 89 1.0 2.69 1.73", "90 GaZn2 90 0.7 1.53 0.14", "91 Ga3 91 1.4 2.52 2.52", "92 GaZn3 92 1.1 0.79 0.79", "93 Ga2Zn2 124 3.4 0.29 none", "94 Ga2Zn 94 1.6 1.75 1.75", "95 Ga2Zn 95 1.4 2.62 1.96", "96 GaZn2 96 1.0 1.71 1.71", "97 Ga2Zn 97 1.0 2.91 2.65", "98 Ga2Zn 98 1.1 2.00 1.27", "99 Ga2Zn 99 1.1 3.45 2.90", "100 Ga2Zn 100 1.1 2.43 2.43", "101 Ga3 101 2.4 1.60 1.60", "102 Ga2Zn 102 1.5 3.00 2.42", "103 Ga2Zn 124 1.6 2.53 2.48", "104 Ga2Zn 104 1.0 2.07 1.70", "105 Ga3 105 1.5 0.80 0.00", "106 Ga2Zn 106 0.6 5.34 5.04", "107 Ga3 107 1.1 3.60 2.68", "108 GaZn3 108 1.6 2.70 1.67", "109 Ga2Zn 109 1.0 2.87 1.43", "110 Ga2Zn 110 1.0 3.66 3.66", "111 Ga3 111 1.3 2.61 2.61", "112 Ga2Zn 87 2.1 1.24 1.90", "113 GaZn2 113 0.6 2.77 0.95", "114 Ga3 114 1.0 1.84 1.84", "115 Ga3 115 1.3 2.99 2.86", "116 Ga3 116 0.8 1.99 1.99", "117 GaZn2 117 1.0 1.16 0.00", "119 Ga2Zn 119 1.4 3.16 3.16", "121 Ga2 121 1.5 2.97 2.97", "122 Ga2Zn 122 1.0 2.75 2.75", "123 Ga2Zn 123 0.8 2.66 1.87", "124 GaZn2 124 1.4 0.79 0.08", "125 Zn4 125 0.8 1.18 1.18", "126 Ga3 126 1.3 2.52 2.12", "127 Ga3 127 1.4 2.77 1.88", "128 Ga2Zn 128 1.3 2.02 1.95", "129 Ga3 129 0.9 2.49 2.34", "130 Ga2Zn 130 1.3 1.81 1.81", "131 Ga2Zn 131 1.4 0.45 0.30", "132 Ga2Zn 132 1.5 2.27 2.27", "133 Ga2Zn 133 0.8 2.00 1.78", "134 Ga2Zn2 134 1.0 2.10 2.07", "135 Ga2Zn 135 0.8 3.21 2.40", "136 Ga2Zn 136 0.7 1.79 0.83", "137 Ga2Zn 137 1.2 3.32 2.72", "138 Ga2Zn 138 0.8 3.05 2.90", "139 Ga2Zn 139 1.0 1.97 1.30", "140 Ga3 140 1.2 2.55 2.24", "141 Ga2Zn 141 1.0 1.43 1.43", "142 GaZn2 142 1.2 1.73 1.65", "143 Ga3 143 1.2 1.94 0.94", "144 Ga3 144 0.9 3.05 3.05", "145 Ga2Zn 145 0.9 2.62 2.45", "146 GaZn2 146 0.6 3.46 2.95", "147 Ga2 147 0.7 3.32 3.32", "148 Ga2Zn2 148 0.8 2.32 2.28", "149 Ga2Zn2 149 0.3 3.20 2.47", "150 Zn4 150 1.0 2.09 1.36", "151 Ga2Zn2 151 1.5 2.02 2.02", "152 Ga3 152 0.9 3.72 3.29", "153 Ga3 153 1.4 2.41 2.33", "154 Ga3 158 2.3 1.79 none", "155 Ga2Zn2 155 0.7 2.89 2.72", "156 Ga2Zn 156 0.8 1.49 0.48", "157 Ga2Zn 157 1.5 1.94 1.94", "158 GaZn2 158 0.9 1.77 1.09", "159 Ga3 159 0.9 1.75 1.27", "160 Ga2 160 0.8 1.99 1.54", "161 Ga2Zn 136 1.7 0.83 1.35", "162 Ga2Zn 162 1.2 2.67 2.67", "163 Ga2Zn 163 1.1 2.09 2.09", "164 GaZn2 164 0.8 2.40 2.31", "165 Ga3 165 0.7 3.27 2.62", "166 Ga2Zn 166 1.1 1.19 0.95", "167 GaZn2 167 1.1 2.17 2.17"], "after_a_plain_relaxation": {"mean_eV": 2.34, "standard_deviation_eV": 0.88, "mean_by_metals_eV": {"GaZn2": "2.01 at 13 sites", "GaZn3": "2.11 at 3 sites", "Ga2Zn2": "2.14 at 6 sites", "Ga3": "2.38 at 24 sites", "Ga2Zn": "2.50 at 43 sites", "Ga2": "2.76 at 3 sites"}}}, "O_whose_plain_relaxation_failed_or_spanned_the_cell": {"Ga3": 1}, "cell's_gap_eV": {"r²SCAN": 1.65, "HSE06": 2.89, "DD-PBE0": 4.23, "HISS": 3.79, "HSE06, relaxed": 2.83}, "lowest_at_charge_+2": [{"site": "O 117 (GaZn2)", "its_metals_in_the_perfect_film_(and_how_many_O_each_has)": "Ga at 1.86 Å (5 O), Zn at 1.88 Å (4 O), Zn at 2.00 Å (4 O)", "film's_change": {"furthest_move": "O by 1.46 Å", "move_over_0.5_Å": "11 O, 3 Ga and 3 Zn", "bonds_broken": "5 Ga–O and 2 Zn–O", "bonds_made": "2 Ga–O and 6 Zn–O"}, "atoms_within_3.5_Å_xyz": "O -0.43 0.84 -1.25; Zn -0.66 -0.18 1.84; Ga 1.03 1.67 -0.53; Zn -1.57 -0.85 -1.03; O 1.12 -0.90 1.58; O -1.99 -1.24 0.78; O 2.25 0.36 -1.24; O -1.17 1.68 1.72; O 1.90 1.65 1.09; O -0.20 -2.32 -1.51; Zn 1.54 -1.43 -1.83; Zn 2.69 -0.11 0.83; Ga -1.68 1.85 -2.14", "formation_energy_eV": {"r²SCAN": 2.71, "HSE06": 2.94, "DD-PBE0": 3.99, "HSE06, relaxed": 3.01}, "notes": ["Here or in a minimum beside it the film itself has relaxed for good, for which 0.53 eV, from the search, was added to every method's energy."]}, {"site": "O 105 (Ga3)", "its_metals_in_the_perfect_film_(and_how_many_O_each_has)": "Ga at 1.86 Å (4 O), Ga at 1.86 Å (4 O), Ga at 2.04 Å (5 O)", "film's_change": {"furthest_move": "O by 1.51 Å", "move_over_0.5_Å": "16 O, 3 Ga and 4 Zn", "bonds_broken": "4 Ga–O and 4 Zn–O", "bonds_made": "4 Ga–O and 5 Zn–O"}, "atoms_within_3.5_Å_xyz": "O -0.61 -0.44 1.31; Ga -1.84 0.57 0.39; O -1.50 0.70 -1.42; Ga 0.83 0.42 1.98; O 0.43 -1.93 -1.33; O 2.06 -0.85 1.21; Ga -1.13 -0.99 -2.33; Zn 1.16 -2.48 0.48; O 0.97 2.21 1.58; Ga 1.69 -1.11 -2.33; Zn -1.83 -2.10 1.47; O -1.99 2.27 1.06; O 2.86 0.02 -1.49; O -3.20 -0.62 0.77; O -2.09 -2.27 -1.32; O 0.41 -0.42 -3.45; Ga 3.48 -0.19 0.26", "formation_energy_eV": {"r²SCAN": 2.71, "HSE06": 2.95, "DD-PBE0": 4.03, "HSE06, relaxed": 3.02}, "notes": ["Here or in a minimum beside it the film itself has relaxed for good, for which 0.53 eV, from the search, was added to every method's energy."]}], "lowest_at_charge_0,_from_216_starts": [{"site": "O 121 (Ga2)", "trapped_electrons": {"in_a_bond_whose_level_is_mixed_with_r²SCAN's_highest_valence_state,_or_lies_under_it": "Ga with 3 O (and gains 0.68 e), Ga with 3 O (and gains 0.54 e)", "closest_of_those_metals": "Ga–Ga at 2.45 Å, against 3.10 in the perfect film"}, "film's_change": {"furthest_move": "Zn by 0.41 Å"}, "atoms_within_3.5_Å_xyz": "Ga 1.31 0.46 -0.54; Ga -0.20 0.67 1.37; O -1.56 -0.56 1.59; Ga -1.59 -2.07 0.47; O -1.71 -1.73 -1.33; O 1.70 -0.19 -2.21; O 2.85 -0.18 0.37; O 1.65 2.37 -0.93; O 1.07 0.35 2.82; O -0.70 2.50 1.65; Zn -0.82 -1.34 -3.03", "formation_energy_eV": {"r²SCAN": 3.09, "HSE06": 2.92, "DD-PBE0": 2.99, "HISS": 3.22, "HSE06, relaxed": 2.95}}, {"site": "O 121 (Ga2)", "trapped_electrons": {"in_a_bond_whose_level_is_mixed_with_r²SCAN's_highest_valence_state,_or_lies_under_it": "Ga with 3 O (and gains 0.66 e), Ga with 3 O (and gains 0.55 e)", "closest_of_those_metals": "Ga–Ga at 2.45 Å, against 3.10 in the perfect film"}, "film's_change": {"furthest_move": "Zn by 0.51 Å", "move_over_0.5_Å": "1 Zn", "bonds_broken": "1 Zn–O", "bonds_made": "1 Zn–O"}, "atoms_within_3.5_Å_xyz": "Ga 1.28 0.44 -0.52; Ga -0.22 0.64 1.40; O -1.61 -0.55 1.68; Ga -1.62 -2.05 0.52; O -1.70 -1.64 -1.27; O 1.68 -0.20 -2.20; O 2.83 -0.19 0.40; O 1.62 2.35 -0.90; O 1.05 0.33 2.84; O -0.68 2.48 1.65; Zn -0.82 -1.36 -3.01", "formation_energy_eV": {"r²SCAN": 3.11, "HSE06": 2.91, "DD-PBE0": 2.95, "HISS": 3.12, "HSE06, relaxed": 2.94}}], "level_(+2/0)_from_the_conduction_edge_eV": {"r²SCAN": 0.19, "HSE06": -0.01, "DD-PBE0": -0.52, "HISS": -0.26, "HSE06, relaxed": -0.03}, "methods_agree_on_its_sign": false, "notes": ["The defect was undone at 78 minima of charge +2, and gains of up to 0.69 eV were added back at 86 of all 662.", "In the search's r²SCAN a refused minimum lay 0.42 eV (26% of the long-range barrier) under the lowest site, in a film that had relaxed for good, with the gain that was then known added back. It wasn't kept, as its own or a neighbouring minimum's test found a still lower film, though it may not have taken all that gain."], "run_times": ["rough r²SCAN relaxations of a search, in our DFT code, 12 runs (167 atoms): 430 to 749 s each on 8 vCPUs (AMD EPYC).", "rough r²SCAN relaxations of a search, in our DFT code, 108 runs (167 to 168 atoms): 7 to 45 s each on one H200.", "relaxations with a learned potential, and not DFT, 2 runs (167 atoms): 50 to 88 s each on one shared H100.", "anneals by molecular dynamics, and relaxations with a learned potential, and not DFT, 2 runs (167 atoms): 347 to 380 s each on one shared H100.", "r²SCAN single points at the search's sites, with the search for lower states, in our DFT code, 7 runs (167 atoms): 43 to 118 s each on one H200.", "r²SCAN relaxation and single point, in our DFT code, 8 runs (167 to 168 atoms): 11 to 16 s each on one H200.", "single points in HSE06, DD-PBE0, HISS, with the search for lower states, in our DFT code, 16 runs (167 to 168 atoms): 34 to 46 s each on one H200.", "HSE06 relaxation and single point, in our DFT code, 8 runs (167 to 168 atoms): 18 to 30 s each on one H200.", "single points in r²SCAN, HSE06, DD-PBE0, HISS, with the search for lower states, in our DFT code (168 atoms): 110 s on one H200.", "single points in HSE06, with the search for lower states, in our DFT code (168 atoms): 32 s on one H200.", "the whole cell's rough r²SCAN force constants, by finite differences, in our DFT code, 13 runs (167 atoms): 100 to 131 s each on one H200.", "r²SCAN saddle search and single point, in our DFT code, 8 runs (167 atoms): 12 to 17 s each on one H200.", "HSE06 saddle search and single point, in our DFT code, 7 runs (167 atoms): 23 to 48 s each on one H200.", "the molecule O₂ in each method, in our DFT code (2 atoms): 43 s on one H200.", "r²SCAN saddle search and single point, in our DFT code, 2 runs (167 atoms): 195 to 346 s each on 8 vCPUs (AMD EPYC, Intel Xeon).", "single points in HSE06, DD-PBE0, HISS, with the search for lower states, in our DFT code, 2 runs (167 atoms): 40 to 57 s each on one H100.", "HSE06 saddle search and single point, in our DFT code, 2 runs (167 atoms): 29 to 33 s each on one H100.", "the whole cell's rough r²SCAN force constants, by finite differences, in our DFT code, 2 runs (167 atoms): 112 to 124 s each on one H100."]}